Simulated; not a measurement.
{"formula": "Cd3PuO6", "space_group": "R-3", "property": "band gap", "method": {"name": "HSE06, without phonons or spin–orbit coupling", "program": "dft", "known_error": "We have no test on such magnets, and in our tests on four magnetic dioxides of actinides HSE06 missed the measured gap by 0.3 eV on average."}, "notes": ["The least direct gap is taken within one spin.", "Spin–orbit coupling, which is left out, splits a partly filled f shell, and may change this gap markedly.", "Coordinates of k are in the reciprocal axes of the conventional cell.", "The remaining notes are on the crystal's structure and ground state.", "A partly filled 5f shell has several states in r²SCAN, and a calculation can end in one that is up to 0.1 eV per atom above the lowest, with another gap and another ranking of the magnetic orders.", "r²SCAN puts the filled 5f levels of plutonium too high and the empty ones too low, so the real gap may be much wider than r²SCAN's, as it was by 1.5 to 2 eV in our tests of three dioxides.", "r²SCAN can choose the wrong magnetic order, or give one to a crystal that really has none."], "caution": "The crystal's structure or ground state is in some doubt; see the notes after the results.", "values": {"band_gap_eV": 2.5, "gap_type": "indirect, but nearly direct", "valence_top_at": "zone-boundary point k = (0.5, 0.5, 0)", "conduction_bottom_at": "zone-boundary point k = (0.5, 0, 0.5)", "least_direct_gap_eV": 2.52, "least_direct_gap_at": "zone-boundary point k = (0.5, 0.5, 0)", "band_gap_with_spin_orbit_eV": null}, "structure": {"cell": {"a": 9.393, "c": 11.386}, "sites": [["Cd", "18f", 0.0349, 0.2595, 0.211], ["Pu", "3a", 0, 0, 0], ["Pu", "3b", 0, 0, 0.5], ["O", "18f", 0.0154, 0.1864, 0.8833], ["O", "18f", 0.0325, 0.192, 0.4017]], "relaxed_in": "r²SCAN", "starting_structure": "a calculated one from the Alexandria database"}, "ground_state": {"method": "r²SCAN", "program": "dft", "energy_above_hull_meV_per_atom": 23, "band_gap_eV": 1.04, "band_gap_with_spin_orbit_eV": 0.67, "magnetic_order": "ferromagnetic"}, "notes_on_the_results": {"notes": ["Both edges belong to the majority spin.", "HSE06 with spin–orbit coupling isn't set up here for magnets. The change that the coupling makes in r²SCAN would leave a gap of 2.12 eV, but what it does to this partly filled shell there needn't hold in HSE06.", "The remaining notes are on the crystal's structure and ground state.", "Another structure of this formula, one built by analogy in space group P2_1/c, lies 6 meV per atom below the crystal.", "The ground state's moments on plutonium are the spins alone, without the orbital moments that spin–orbit coupling brings. The real moments on plutonium, and their order, may be quite different, or they may vanish."]}, "run_times": {"this_property": ["HSE06 single point (20 atoms, 32 k-points, spin-polarised): 8.9 min on 16 vCPUs (Intel Xeon).", "PBEsol+U single point, 2 runs (20 atoms, 3×3×3 k-mesh, spin-polarised): 45 s to 3.1 min each on 4 vCPUs (Intel Xeon).", "PBEsol+U search for the lowest filling of the orbitals (20 atoms, 3×3×3 k-mesh, spin-polarised, light settings): 21 min on 4 vCPUs (Intel Xeon).", "HSE06 single point, with its SCF unconverged, 2 runs (20 atoms, 32 k-points, spin-polarised): 5.0 to 5.1 min each on 16 vCPUs (Intel Xeon).", "Together these used 6.7 vCPU-hours."]}}